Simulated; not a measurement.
{"material": "amorphous Ge₂₂As₁₁Si₇Se₆₀", "family": "infrared chalcogenide glasses", "design": {"base": "Se", "second": "Ge", "second_percent": 22, "third": "As", "third_percent": 11, "fourth": "Si", "fourth_percent": 7}, "nominal_atomic_percent": {"As": 11.0, "Ge": 22.0, "Se": 60.0, "Si": 7.0}, "method": "One cell of this glass, which learned potentials quenched from the melt and DFT then relaxed. One cell's values scatter about the glass's. The melts were cooled under a load, which was chosen to bring six trial glasses near their measured densities. So fast a quench leaves more disorder than a real glass has, and the composition may really crystallise or unmix. VASP then calculated the cells in r²SCAN+rVV10 at one k-point, without spin. A cell counts as relaxed if no force is over 0.15 eV/Å. A learned potential proposes how the ions follow a strain or a field, and directions in which it slides are pinned. That can leave one cell's modulus a fifth too high. The moduli are Voigt's averages, an upper bound. Neighbours are counted within 0.4 Å of the sum of their covalent radii but not across four-membered rings, and their means are over the atoms. The mean bond length averages each kind of bond's median. The formation energy is from the elements' crystals and molecules, whose runs had their own cutoff and k-meshes, with no correction. The electrons' responses are plain r²SCAN's. The spectrum is of independent electrons on a finer mesh, with the empty bands raised by HSE06's shift. Tauc's line is fitted where α is 100,000 to 400,000 per cm. The index is at 1550 nm, from that spectrum alone. The index leaves out the defects' absorption, below the Tauc gap or under 0.25 eV in r²SCAN. A nearly gapless cell's index can be a fifth from the others'.", "check_against_measurements": {"summary": "Against measurements on chalcogenide films and glasses, this method's mean error, and its root-mean-square error in a change, were: density 3% low and 4% (32 cases, and 1 with no value); Young's modulus 14% low and 20% (32 cases); index 7% high and 11% (18 cases); dielectric constant κ 4% high and 24% (8 cases, and 2 with no value); Tauc gap 22% low and 29% (27 cases). Over amorphous materials of all sorts, they were 1% high and 2% for 50 bond lengths, and 1% high and 13% for 53 coordination numbers. Between like materials the Tauc gap did no better than predicting no change. There were too few cases to judge dielectric constant κ. No formation energy or thermal conductivity was compared.", "properties": {"density": {"bar": "met", "least_change_taken_as_resolved": "10%"}, "Young's modulus": {"bar": "missed, with an error in a change of 20%, against a bar of 13% and 44% for predicting no change", "least_change_taken_as_resolved": "22%"}, "refractive index": {"bar": "missed, with an error in a change of 11%, against a bar of 3.5% and 22% for predicting no change", "least_change_taken_as_resolved": "13%"}, "mean bond length": {"bar": "missed, with an error in a change of 2.7% among films, against a bar of 2% and 22% for predicting no change", "least_change_taken_as_resolved": "4%"}, "mean coordination number": {"bar": "missed, with an error in a change of 13% (15% among films), against a bar of 10% and 69% for predicting no change", "least_change_taken_as_resolved": "17%"}}, "failed": {"Tauc gap, between like materials": "an error in a change of 29%, against a bar of 9% and 24% for predicting no change"}}, "atoms_in_the_cell": {"As": 12, "Ge": 22, "Se": 61, "Si": 7}, "density_g_per_cm3": 4.076, "youngs_modulus_gpa": 16.785, "mean_coordination": 2.686, "mean_bond_length_angstrom": 2.386, "formation_energy_ev_per_atom": -0.187, "static_dielectric_constant": 9.615, "refractive_index": 2.602, "tauc_gap_ev": 1.554, "bulk_modulus_gpa": 12.763, "shear_modulus_gpa": 6.553, "electronic_dielectric_constant": 6.651, "hse06_gap_between_levels_at_gamma_ev": 1.091, "failures": [], "structure_from_the_learned_potential": {"cubic_cell_side_angstrom": 14.428, "positions_angstrom": {"As": [[4.164, 8.998, 12.975], [0.539, 3.547, 3.311], [12.76, 12.725, 6.991], [10.166, 4.329, 3.556], [3.978, 1.407, 6.016], [0.552, 4.617, 1.069], [3.476, 12.978, 12.953], [3.65, 10.85, 0.151], [9.908, 3.381, 1.222], [8.939, 5.916, 11.004], [2.963, 4.267, 0.546], [5.72, 11.929, 5.872]], "Ge": [[12.758, 0.46, 12.329], [11.746, 10.48, 10.204], [5.608, 3.798, 10.523], [5.492, 13.557, 14.219], [8.61, 5.924, 13.493], [4.698, 9.006, 2.097], [8.649, 0.204, 4.283], [8.733, 3.39, 8.441], [3.532, 10.341, 11.042], [0.016, 7.015, 3.702], [11.223, 13.35, 1.482], [11.017, 9.346, 7.082], [11.888, 11.12, 13.425], [13.968, 3.138, 11.539], [7.243, 0.227, 7.695], [4.919, 5.943, 3.049], [0.799, 9.622, 12.957], [11.054, 8.066, 4.237], [14.037, 6.802, 7.144], [7.745, 3.748, 3.471], [10.201, 0.335, 9.802], [10.988, 7.484, 0.716]], "Se": [[6.474, 5.255, 4.731], [2.868, 1.999, 14.09], [8.083, 3.576, 10.766], [4.93, 13.927, 7.36], [12.539, 12.961, 3.632], [7.1, 11.749, 14.183], [6.139, 7.761, 6.736], [6.807, 1.504, 3.617], [14.206, 4.526, 7.67], [11.649, 7.03, 6.439], [13.161, 10.351, 7.072], [8.703, 13.399, 6.341], [13.202, 5.036, 4.106], [4.559, 1.709, 10.694], [10.151, 11.283, 11.908], [11.11, 10.915, 1.179], [13.481, 12.969, 13.546], [8.934, 12.766, 2.849], [2.173, 7.697, 12.775], [6.611, 1.2, 13.803], [10.532, 1.698, 4.372], [13.007, 8.849, 3.201], [9.717, 9.785, 5.165], [1.245, 11.004, 11.083], [14.24, 7.676, 9.342], [1.322, 6.794, 1.757], [5.243, 4.566, 12.71], [2.449, 0.161, 4.616], [3.855, 8.651, 9.347], [13.452, 1.457, 6.115], [7.614, 4.152, 1.089], [13.952, 1.085, 10.347], [7.86, 14.279, 9.935], [5.095, 13.385, 2.19], [2.293, 1.898, 7.66], [7.01, 7.272, 10.587], [9.001, 8.225, 13.869], [1.257, 7.573, 5.673], [7.074, 2.472, 7.06], [8.691, 5.621, 7.616], [12.947, 9.001, 12.906], [4.766, 12.365, 11.013], [12.36, 4.783, 10.921], [3.886, 3.814, 2.718], [0.68, 12.911, 7.52], [10.875, 5.026, 14.148], [10.763, 2.201, 8.379], [11.783, 12.95, 9.292], [10.425, 0.817, 12.116], [6.705, 11.086, 7.907], [9.582, 6.773, 2.88], [1.327, 10.611, 0.616], [1.44, 4.475, 11.052], [3.726, 10.627, 6.138], [13.706, 1.708, 2.381], [3.932, 7.798, 4.103], [13.476, 2.306, 13.679], [6.676, 10.098, 3.24], [9.84, 9.367, 9.055], [4.906, 4.974, 8.617], [5.749, 6.979, 1.122]], "Si": [[5.031, 9.545, 7.671], [6.684, 6.429, 8.487], [14.209, 5.433, 9.773], [12.636, 0.705, 4.111], [1.055, 0.439, 6.414], [6.858, 11.967, 2.002], [4.805, 2.293, 12.933]]}}, "structure_relaxed_by_dft": {"cubic_cell_side_angstrom": 14.517, "positions_angstrom": {"As": [[4.303, 9.141, 12.867], [0.587, 3.362, 3.317], [13.141, 12.529, 7.338], [10.055, 4.516, 3.565], [4.082, 1.402, 5.85], [0.456, 4.439, 1.062], [3.698, 13.157, 12.986], [3.984, 10.976, 0.042], [9.85, 3.617, 1.21], [8.914, 6.162, 10.989], [2.864, 4.215, 0.442], [6.072, 12.221, 5.96]], "Ge": [[12.547, 0.398, 12.587], [12.18, 10.189, 10.423], [5.614, 3.966, 10.539], [5.722, 13.759, 14.252], [8.363, 5.996, 13.497], [4.744, 9.104, 1.994], [8.868, 0.231, 4.478], [8.724, 3.695, 8.348], [3.553, 10.555, 11.012], [14.435, 6.773, 3.686], [11.039, 13.352, 1.728], [11.334, 9.264, 7.202], [11.996, 11.169, 13.686], [13.822, 3.078, 11.745], [7.354, 0.5, 7.872], [4.836, 5.989, 3.002], [0.947, 9.806, 13.174], [11.108, 7.988, 4.334], [14.133, 6.533, 7.143], [7.661, 3.774, 3.47], [10.386, 0.406, 9.764], [10.544, 7.8, 0.678]], "Se": [[6.273, 5.193, 4.75], [2.842, 1.961, 14.069], [8.077, 3.797, 10.715], [5.106, 14.092, 7.337], [12.495, 12.864, 3.782], [7.532, 12.173, 14.275], [5.922, 7.89, 6.664], [7.007, 1.43, 3.728], [14.219, 4.294, 7.81], [11.722, 6.869, 6.465], [13.53, 10.12, 7.039], [8.956, 13.747, 6.649], [13.209, 4.761, 4.023], [4.568, 1.856, 10.637], [10.475, 11.185, 11.957], [10.927, 10.925, 1.248], [13.466, 13.077, 13.845], [8.977, 12.674, 3.253], [2.307, 7.866, 12.918], [6.638, 1.381, 13.787], [10.745, 1.645, 4.086], [13.027, 8.608, 3.124], [9.936, 9.765, 5.341], [1.257, 11.192, 11.265], [14.359, 7.515, 9.293], [1.267, 6.619, 1.765], [5.13, 4.651, 12.748], [2.526, 0.078, 4.575], [3.689, 8.992, 9.186], [13.592, 1.222, 6.218], [7.492, 4.26, 1.129], [13.752, 1.004, 10.577], [7.864, 0.168, 10.087], [5.231, 13.482, 2.123], [2.425, 1.928, 7.503], [6.958, 7.498, 10.59], [8.609, 8.382, 13.902], [1.252, 7.259, 5.62], [6.948, 2.683, 7.13], [8.539, 5.923, 7.538], [13.249, 9.097, 13.496], [4.883, 12.518, 10.989], [12.326, 4.824, 11.072], [3.867, 3.835, 2.602], [1.044, 12.917, 7.643], [10.76, 5.322, 14.284], [10.721, 2.667, 8.244], [12.303, 12.562, 9.532], [10.261, 0.655, 12.294], [6.825, 11.18, 7.999], [9.422, 6.852, 3.028], [1.698, 10.818, 0.668], [1.28, 4.337, 11.224], [4.022, 10.94, 5.908], [14.013, 1.352, 2.487], [3.799, 7.878, 3.957], [13.319, 2.287, 13.903], [6.853, 10.097, 3.014], [10.154, 9.348, 9.149], [4.847, 5.192, 8.685], [5.683, 7.002, 1.072]], "Si": [[5.048, 9.784, 7.583], [6.592, 6.675, 8.473], [14.198, 5.301, 9.884], [12.778, 0.508, 4.206], [1.183, 0.312, 6.438], [7.027, 12.086, 1.985], [4.768, 2.359, 12.89]]}}, "run_times": ["melt and quench on a learned NEP in LAMMPS, and an anneal on PET-MAD-S 1.6, 6 runs (98 to 102 atoms): 1,086 to 1,148 s each on 4 vCPUs (AMD EPYC).", "r²SCAN+rVV10 relaxation in VASP, 6 runs (98 to 102 atoms): 274 to 1,405 s each on 16 vCPUs (AMD EPYC, Intel Xeon).", "r²SCAN response to a field in VASP, 4 runs (98 to 102 atoms): 2,066 to 3,154 s each on 16 vCPUs (AMD EPYC).", "r²SCAN+rVV10 force constants in VASP, 4 runs (98 to 102 atoms): 521 to 722 s each on 16 vCPUs (AMD EPYC).", "r²SCAN+rVV10 elastic constants in VASP, 6 runs (98 to 102 atoms): 720 to 1,209 s each on 16 vCPUs (AMD EPYC, Intel Xeon).", "HSE06 levels in VASP, 4 runs (98 to 102 atoms): 195 to 225 s each on 16 vCPUs (AMD EPYC).", "r²SCAN optical spectrum in VASP, 4 runs (98 to 102 atoms): 500 to 661 s each on 16 vCPUs (AMD EPYC)."]}